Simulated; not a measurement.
{"formula": "La2Co3Si5", "space_group": "Ibam", "property": "Bader charges", "method": {"name": "r²SCAN, with Bader's analysis of the density", "program": "our DFT code", "known_error": "In our tests on over 100 crystals, our DFT code's and VASP's mean charges of an element differed by 0.01 e in the median, and by about 0.3 e at most, in perchlorates, where our DFT code's match a calculation with all the electrons."}, "notes": ["Sites are numbered by element in the order of the structure's list, and are given only where an element's atoms differ by 0.05 e or more.", "A Bader charge is not an oxidation state: in a salt it's usually smaller, and in an alloy it also counts how the atoms share the space.", "Our own script averages the atoms' charges, and gives any maximum of the density on a bond between two like atoms of a non-metal or metalloid to those atoms.", "Electrons between the atoms, as in an electride, count as an atom's unless the density has a maximum there.", "The remaining notes are on the crystal's structure and ground state.", "r²SCAN puts the magnetic metals Cr, Fe and Co too low in energy beside many of their compounds, so one that has been made can seem unstable, most of all where that element is among its competing phases.", "r²SCAN can give a metal moments that are too large, or that the real one lacks, and can choose the wrong order."], "caution": "The crystal's structure or ground state is in some doubt; see the notes after the results.", "values": {"mean_charges_e": {"La": 1.46, "Co": -0.6, "Si": -0.23}, "charges_of_unlike_sites_e": {"Co1": -0.37, "Co2": -0.71, "Si1": -0.09, "Si2": -0.16, "Si3": -0.36}, "mean_basin_volumes_Å3": {"La": 19.4, "Co": 14.3, "Si": 15.9}}, "structure": {"cell": {"a": 9.73, "b": 11.524, "c": 5.756}, "sites": [["La", "8j", 0.2411, 0.3703, 0], ["Co", "4a", 0, 0, 0.25], ["Co", "8j", 0.114, 0.6336, 0], ["Si", "4b", 0.5, 0, 0.25], ["Si", "8g", 0, 0.2432, 0.25], ["Si", "8j", 0.1427, 0.1069, 0]], "relaxed_in": "r²SCAN", "starting_structure": "a calculated one from the Alexandria database"}, "ground_state": {"method": "r²SCAN", "program": "our DFT code", "energy_above_hull_meV_per_atom": 40, "magnetic_order": "antiferromagnetic", "kind_of_order_is_decided_in_this_method": false}, "notes_on_the_results": {"notes": ["The remaining notes are on the crystal's structure and ground state.", "The magnetic order is undecided, since the lowest states are too close to rank with confidence."]}, "run_times": {"this_property": ["Our DFT code, r²SCAN single point with Bader charges (40 atoms, 160 k-points, spin-polarised): 6.9 min on 16 vCPUs (AMD EPYC)."]}}